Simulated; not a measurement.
{"formula": "BaSrZrNbO6", "space_group": "F-43m", "property": "orbital make-up of the electronic states", "method": {"name": "r²SCAN, with Löwdin's projections of the states", "program": "our DFT code", "known_error": "In our tests on 61 crystals, our DFT code and VASP agreed within 0.05 eV on a centre and 1 point on a share nine times in ten, but another choice of orbitals often changes a share by 10 to 60% of itself, and typically moves a centre by 0.1 eV, or by 0.3 for an early metal's d and 0.7 for a metal's p."}, "notes": ["Our DFT code projects the states on free atoms' orbitals, made orthogonal by Löwdin's method, and our own script averages over energy, so counts and shares are approximate.", "A shell's centre is the mean energy of the middle 80% of its filled states, over all its element's atoms, and its marks are the means around their 10% and 90% points. Its count includes its share of the bonds, so a formally empty shell has one too.", "What a shell has below the lowest energy that is counted, as in the 2s bands of N, O and F, is left out, so its count can be short.", "Energies are from the Fermi level, and states are counted down to −12 eV, or −17 for Ba 5p. A shell may have gaps between its marks, so its centre is a mean and needn't be a level. Weight in a distant band can pull a mark far out, and the centre too.", "Densities of states are of both spins, and are converged to about 5%, except beside narrow peaks and in dips. Those at the Fermi level are averaged over about 0.1 eV, so beside a steep edge they take in its tail.", "The rest of the states lies in shells that aren't named, such as most elements' outer s, or in no orbital, as between the atoms. Most metals' empty p shells aren't projected on, so their neighbours' counts and shares take in part of that weight.", "The empty d shells of Ba and Sr are projected on for the shares, and not for the counts.", "The d shells of Ba and Sr are wide enough to take in part of the neighbours' states, so their weight at the Fermi level can be too high.", "These states are calculated without spin–orbit coupling, which would split Ba 5p."], "values": {"filled_shells": {"Ba 5p": {"electrons_per_atom": 5.9, "centre_eV": -14.21, "lower_mark_eV": -14.4, "upper_mark_eV": -12.9}, "Zr 4d": {"electrons_per_atom": 2.0, "centre_eV": -6.02, "lower_mark_eV": -7.8, "upper_mark_eV": -0.7}, "Nb 4d": {"electrons_per_atom": 2.8, "centre_eV": -6.03, "lower_mark_eV": -7.9, "upper_mark_eV": -0.2}, "O 2p": {"electrons_per_atom": 5.0, "centre_eV": -5.74, "lower_mark_eV": -7.5, "upper_mark_eV": -4.4}}, "states_at_the_fermi_level_per_eV_per_atom": 0.22, "mean_states_per_eV_per_atom_in_ranges_from_the_fermi_level": {"−1.5 to 0 eV": 0.067, "−0.3 to 0 eV": 0.21, "0 to 0.3 eV": 0.25, "0 to 1.5 eV": 0.33}, "shares_at_the_fermi_level_percent": {"Nb 4d": 57, "Zr 4d": 27, "O 2p": 9, "Ba 5d": 3, "Sr 4d": 2, "the rest": 2}, "states_at_the_fermi_level_per_eV_per_atom_of_its_element": {"Ba 5d": 0.062, "Sr 4d": 0.054, "Zr 4d": 0.59, "Nb 4d": 1.26, "O 2p": 0.034}}, "structure": {"cell": {"a": 8.245}, "sites": [["Ba", "4a", 0, 0, 0], ["Sr", "4b", 0.5, 0.5, 0.5], ["Zr", "4c", 0.25, 0.25, 0.25], ["Nb", "4d", 0.75, 0.75, 0.75], ["O", "24g", 0.5047, 0.25, 0.25]], "relaxed_in": "r²SCAN", "starting_structure": "a calculated one from the Materials Project"}, "ground_state": {"method": "r²SCAN", "program": "our DFT code", "energy_above_hull_meV_per_atom": 42, "magnetic_order": "none"}, "notes_on_the_results": {"notes": ["Within 1.5 eV of the Fermi level the density of states, per eV and atom and averaged over about 0.1 eV, is highest (0.59) at +0.80 eV. It stays above half of that from +0.33 to +1.28 eV. Unaveraged, it is under 0.002, as in a gap or a very light band, from about −3.88 to −0.63 eV."]}, "run_times": {"this_property": ["Our DFT code, r²SCAN single point with density of states, 2 runs (10 atoms, 8×8×8 k-mesh, 14×14×14 k-mesh for the density of states): 37 to 38 s each on 4 vCPUs (AMD EPYC).", "Of these, the runs added for the analysis of the shells (methods run: r²SCAN) used 2.5 vCPU-minutes.", "Of these, the runs added for the analysis of the Fermi level (methods run: r²SCAN) used 2.5 vCPU-minutes.", "A calculation may also rest on runs that weren't added for it."]}}